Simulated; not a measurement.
{"material": "amorphous Hf₀.₉Si₀.₁O₁.₇₁N₀.₁₉ on GaN", "family": "amorphous insulators on GaN and silicon carbide", "design": {"channel": "GaN", "host": "Hf", "guest": "Si", "share": 0.1, "nitrogen": 0.1}, "what": "one periodic stack of amorphous Hf₀.₉Si₀.₁O₁.₇₁N₀.₁₉ and GaN(0001), with two interfaces", "formula": "Ga120Hf33H18N128O71Si4", "method": "Quenched from the melt with the learned potential PET-MAD, and partly relaxed in r²SCAN with the channel's inner planes held. The barriers use this stack's line-up, HSE06 edges for the channel, and dielectric-dependent PBE0 edges for the vibrating glass. The channel is two mirrored halves, whose backs are capped with hydrogen and face each other across a gap.", "check_against_measurements": {"summary": "Barriers for holes were compared with 18 photoemission values from three groups, mostly of simple oxides on GaN. A change of insulator within one group's values was 0.63 eV off, against 1.03 eV for predicting no change, but among the metal oxides alone it was hardly better than predicting no change. Barriers for electrons failed the same check (1.6 eV off, no better than no change), and oxynitrides, the interface's own dipole and the other properties are unchecked.", "properties": {"barrier for holes": {"bar": "missed, with an error in a change of 0.63 eV, where 0.5 was allowed and predicting no change gives 1.03", "least_change_taken_as_resolved": "0.65 eV"}}, "failed": {"barrier for electrons": "an error in a change of 1.63 eV, against a bar of 0.50 and 1.60 for predicting no change"}}, "known_limit": "Against 12 measured cases on GaN and SiC, ten of this method's conduction edges were within about 0.8 eV, as often high as low. MgO's was about 3 eV too low, and that of an oxide of Al and Ti 1.5 eV too high. So a change in the barrier for electrons between insulators was no better than predicting none.", "caveats": ["By our own rule, a cell is partly crystallised if its cations' strongest Bragg peak is over half a perfect crystal's. Glassy ones have 0.15 to 0.4 of it, and some lie between.", "The hybrid's gaps of these glasses can miss those of real films by about 2 eV either way. Silica's is 9.9 eV against a measured 8.9 (Afanas'ev and Stesmans, 2000), and MgO's barriers on GaN are 2.3 eV for holes and 0.1 for electrons, against a measured 1.2 and 2.8 (Supardan and colleagues, 2019)."], "against_photoemission": "This very pair wasn't compared. In the check's HfO₂ on GaN, the barrier for holes is 0.31 eV above the median of 2 series of measurements (whose values span 1.3 eV). Nitrogen moves the valence edge, and this design may miss by another amount.", "quench_ps": 13.8, "partly_crystallised": false, "strongest_bragg_peak_of_the_cations": 0.38, "barriers_ev": {"electrons": 2.121, "holes": 0.191}, "r2scan_gap_at_one_k_point_ev": 2.094, "largest_force_left_ev_angstrom": 0.084, "structure_from_learned_potential": {"lattice_angstrom": [[9.567, 5.524, 0.0], [-9.567, 5.524, 0.0], [0.0, 0.0, 44.89]], "sites_fractional": [["Ga", 0.9955, 0.5004, 0.623], ["Ga", 0.1644, 0.8296, 0.6248], ["Ga", 0.9978, 0.0021, 0.6229], ["Ga", 0.1644, 0.334, 0.6172], ["Ga", 0.3291, 0.6644, 0.6228], ["Ga", 0.3313, 0.1709, 0.6229], ["Ga", 0.5005, 0.5031, 0.6263], ["Ga", 0.6611, 0.8368, 0.6248], ["Ga", 0.4956, 0.007, 0.627], ["Ga", 0.6631, 0.3341, 0.6277], ["Ga", 0.8313, 0.67, 0.624], ["Ga", 0.8245, 0.1633, 0.6277], ["N", 0.1627, 0.6629, 0.6088], ["N", 0.3286, 0.0002, 0.6112], ["N", 0.1639, 0.168, 0.609], ["N", 0.3337, 0.4993, 0.6099], ["N", 0.4934, 0.8371, 0.6118], ["N", 0.5008, 0.3383, 0.6106], ["N", 0.6634, 0.6709, 0.6104], ["N", 0.8283, 0.0028, 0.6105], ["N", 0.6635, 0.1689, 0.6113], ["N", 0.8294, 0.5006, 0.6109], ["N", 0.0007, 0.8344, 0.6105], ["N", 0.9937, 0.3299, 0.6117], ["Ga", 0.1661, 0.6665, 0.5662], ["Ga", 0.3333, 0.9994, 0.5675], ["Ga", 0.1666, 0.1653, 0.5656], ["Ga", 0.3358, 0.5013, 0.5661], ["Ga", 0.4999, 0.835, 0.5676], ["Ga", 0.5014, 0.3348, 0.5675], ["Ga", 0.6662, 0.6674, 0.5672], ["Ga", 0.8321, 0.0006, 0.5673], ["Ga", 0.666, 0.1671, 0.568], ["Ga", 0.8316, 0.4996, 0.5673], ["Ga", 0.0003, 0.8329, 0.567], ["Ga", 0.9969, 0.3321, 0.5666], ["N", 0.0, 0.5, 0.5529], ["N", 0.1667, 0.8333, 0.5529], ["N", 0.0, 0.0, 0.5529], ["N", 0.1667, 0.3333, 0.5529], ["N", 0.3333, 0.6667, 0.5529], ["N", 0.3333, 0.1667, 0.5529], ["N", 0.5, 0.5, 0.5529], ["N", 0.6667, 0.8333, 0.5529], ["N", 0.5, 0.0, 0.5529], ["N", 0.6667, 0.3333, 0.5529], ["N", 0.8333, 0.6667, 0.5529], ["N", 0.8333, 0.1667, 0.5529], ["Ga", 0.0, 0.5, 0.5093], ["Ga", 0.1667, 0.8333, 0.5093], ["Ga", 0.0, 0.0, 0.5093], ["Ga", 0.1667, 0.3333, 0.5093], ["Ga", 0.3333, 0.6667, 0.5093], ["Ga", 0.3333, 0.1667, 0.5093], ["Ga", 0.5, 0.5, 0.5093], ["Ga", 0.6667, 0.8333, 0.5093], ["Ga", 0.5, 0.0, 0.5093], ["Ga", 0.6667, 0.3333, 0.5093], ["Ga", 0.8333, 0.6667, 0.5093], ["Ga", 0.8333, 0.1667, 0.5093], ["N", 0.1667, 0.6667, 0.4951], ["N", 0.3333, 1.0, 0.4951], ["N", 0.1667, 0.1667, 0.4951], ["N", 0.3333, 0.5, 0.4951], ["N", 0.5, 0.8333, 0.4951], ["N", 0.5, 0.3333, 0.4951], ["N", 0.6667, 0.6667, 0.4951], ["N", 0.8333, 1.0, 0.4951], ["N", 0.6667, 0.1667, 0.4951], ["N", 0.8333, 0.5, 0.4951], ["N", 0.0, 0.8333, 0.4951], ["N", 1.0, 0.3333, 0.4951], ["Ga", 0.1667, 0.6667, 0.4515], ["Ga", 0.3333, 1.0, 0.4515], ["Ga", 0.1667, 0.1667, 0.4515], ["Ga", 0.3333, 0.5, 0.4515], ["Ga", 0.5, 0.8333, 0.4515], ["Ga", 0.5, 0.3333, 0.4515], ["Ga", 0.6667, 0.6667, 0.4515], ["Ga", 0.8333, 1.0, 0.4515], ["Ga", 0.6667, 0.1667, 0.4515], ["Ga", 0.8333, 0.5, 0.4515], ["Ga", 0.0, 0.8333, 0.4515], ["Ga", 1.0, 0.3333, 0.4515], ["N", 0.0, 0.5, 0.4372], ["N", 0.1667, 0.8333, 0.4372], ["N", 0.0, 0.0, 0.4372], ["N", 0.1667, 0.3333, 0.4372], ["N", 0.3333, 0.6667, 0.4372], ["N", 0.3333, 0.1667, 0.4372], ["N", 0.5, 0.5, 0.4372], ["N", 0.6667, 0.8333, 0.4372], ["N", 0.5, 0.0, 0.4372], ["N", 0.6667, 0.3333, 0.4372], ["N", 0.8333, 0.6667, 0.4372], ["N", 0.8333, 0.1667, 0.4372], ["Ga", 0.0, 0.5, 0.3936], ["Ga", 0.1667, 0.8333, 0.3936], ["Ga", 0.0, 0.0, 0.3936], ["Ga", 0.1667, 0.3333, 0.3936], ["Ga", 0.3333, 0.6667, 0.3936], ["Ga", 0.3333, 0.1667, 0.3936], ["Ga", 0.5, 0.5, 0.3936], ["Ga", 0.6667, 0.8333, 0.3936], ["Ga", 0.5, 0.0, 0.3936], ["Ga", 0.6667, 0.3333, 0.3936], ["Ga", 0.8333, 0.6667, 0.3936], ["Ga", 0.8333, 0.1667, 0.3936], ["N", 0.1667, 0.6667, 0.3793], ["N", 0.3333, 1.0, 0.3793], ["N", 0.1667, 0.1667, 0.3793], ["N", 0.3333, 0.5, 0.3793], ["N", 0.5, 0.8333, 0.3793], ["N", 0.5, 0.3333, 0.3793], ["N", 0.6667, 0.6667, 0.3793], ["N", 0.8333, 1.0, 0.3793], ["N", 0.6667, 0.1667, 0.3793], ["N", 0.8333, 0.5, 0.3793], ["N", 0.0, 0.8333, 0.3793], ["N", 1.0, 0.3333, 0.3793], ["H", 0.3333, 1.0, 0.3566], ["H", 0.1667, 0.1667, 0.3566], ["H", 0.3333, 0.5, 0.3566], ["H", 0.5, 0.8333, 0.3566], ["H", 0.6667, 0.6667, 0.3566], ["H", 0.6667, 0.1667, 0.3566], ["H", 0.8333, 0.5, 0.3566], ["H", 0.0, 0.8333, 0.3566], ["H", 1.0, 0.3333, 0.3566], ["Ga", 0.0016, 0.4991, 0.9987], ["Ga", 0.169, 0.8291, 0.9985], ["Ga", 0.999, 0.9935, 0.0022], ["Ga", 0.1674, 0.3252, 0.0013], ["Ga", 0.3322, 0.6581, 0.9987], ["Ga", 0.3353, 0.1629, 0.0013], ["Ga", 0.4995, 0.501, 0.0016], ["Ga", 0.6676, 0.8357, 0.9982], ["Ga", 0.4967, 0.9945, 1.0], ["Ga", 0.663, 0.3277, 0.9982], ["Ga", 0.8327, 0.6652, 0.0005], ["Ga", 0.8339, 0.1644, 0.0015], ["N", 0.1685, 0.6627, 0.0139], ["N", 0.332, 0.9952, 0.0148], ["N", 0.1667, 0.1592, 0.0154], ["N", 0.3312, 0.4952, 0.015], ["N", 0.4982, 0.827, 0.0127], ["N", 0.5005, 0.3328, 0.014], ["N", 0.6671, 0.6699, 0.0141], ["N", 0.8331, 0.9977, 0.0145], ["N", 0.6655, 0.1636, 0.0141], ["N", 0.831, 0.4957, 0.0132], ["N", 0.0015, 0.8272, 0.0143], ["N", 0.0015, 0.3312, 0.0138], ["Ga", 0.1672, 0.6663, 0.0573], ["Ga", 0.3328, 0.9988, 0.0579], ["Ga", 0.167, 0.1659, 0.0585], ["Ga", 0.3331, 0.5, 0.0582], ["Ga", 0.4998, 0.8321, 0.0571], ["Ga", 0.5005, 0.3333, 0.0578], ["Ga", 0.6671, 0.6679, 0.0578], ["Ga", 0.8329, 0.9994, 0.0581], ["Ga", 0.6662, 0.1666, 0.0577], ["Ga", 0.833, 0.4991, 0.0572], ["Ga", 0.0008, 0.8321, 0.0579], ["Ga", 0.0004, 0.3337, 0.0577], ["N", 0.0, 0.5, 0.0721], ["N", 0.1667, 0.8333, 0.0721], ["N", 0.0, 0.0, 0.0721], ["N", 0.1667, 0.3333, 0.0721], ["N", 0.3333, 0.6667, 0.0721], ["N", 0.3333, 0.1667, 0.0721], ["N", 0.5, 0.5, 0.0721], ["N", 0.6667, 0.8333, 0.0721], ["N", 0.5, 0.0, 0.0721], ["N", 0.6667, 0.3333, 0.0721], ["N", 0.8333, 0.6667, 0.0721], ["N", 0.8333, 0.1667, 0.0721], ["Ga", 0.0, 0.5, 0.1157], ["Ga", 0.1667, 0.8333, 0.1157], ["Ga", 0.0, 0.0, 0.1157], ["Ga", 0.1667, 0.3333, 0.1157], ["Ga", 0.3333, 0.6667, 0.1157], ["Ga", 0.3333, 0.1667, 0.1157], ["Ga", 0.5, 0.5, 0.1157], ["Ga", 0.6667, 0.8333, 0.1157], ["Ga", 0.5, 0.0, 0.1157], ["Ga", 0.6667, 0.3333, 0.1157], ["Ga", 0.8333, 0.6667, 0.1157], ["Ga", 0.8333, 0.1667, 0.1157], ["N", 0.1667, 0.6667, 0.13], ["N", 0.3333, 1.0, 0.13], ["N", 0.1667, 0.1667, 0.13], ["N", 0.3333, 0.5, 0.13], ["N", 0.5, 0.8333, 0.13], ["N", 0.5, 0.3333, 0.13], ["N", 0.6667, 0.6667, 0.13], ["N", 0.8333, 1.0, 0.13], ["N", 0.6667, 0.1667, 0.13], ["N", 0.8333, 0.5, 0.13], ["N", 0.0, 0.8333, 0.13], ["N", 1.0, 0.3333, 0.13], ["Ga", 0.1667, 0.6667, 0.1736], ["Ga", 0.3333, 1.0, 0.1736], ["Ga", 0.1667, 0.1667, 0.1736], ["Ga", 0.3333, 0.5, 0.1736], ["Ga", 0.5, 0.8333, 0.1736], ["Ga", 0.5, 0.3333, 0.1736], ["Ga", 0.6667, 0.6667, 0.1736], ["Ga", 0.8333, 1.0, 0.1736], ["Ga", 0.6667, 0.1667, 0.1736], ["Ga", 0.8333, 0.5, 0.1736], ["Ga", 0.0, 0.8333, 0.1736], ["Ga", 1.0, 0.3333, 0.1736], ["N", 0.0, 0.5, 0.1878], ["N", 0.1667, 0.8333, 0.1878], ["N", 0.0, 0.0, 0.1878], ["N", 0.1667, 0.3333, 0.1878], ["N", 0.3333, 0.6667, 0.1878], ["N", 0.3333, 0.1667, 0.1878], ["N", 0.5, 0.5, 0.1878], ["N", 0.6667, 0.8333, 0.1878], ["N", 0.5, 0.0, 0.1878], ["N", 0.6667, 0.3333, 0.1878], ["N", 0.8333, 0.6667, 0.1878], ["N", 0.8333, 0.1667, 0.1878], ["Ga", 0.0, 0.5, 0.2314], ["Ga", 0.1667, 0.8333, 0.2314], ["Ga", 0.0, 0.0, 0.2314], ["Ga", 0.1667, 0.3333, 0.2314], ["Ga", 0.3333, 0.6667, 0.2314], ["Ga", 0.3333, 0.1667, 0.2314], ["Ga", 0.5, 0.5, 0.2314], ["Ga", 0.6667, 0.8333, 0.2314], ["Ga", 0.5, 0.0, 0.2314], ["Ga", 0.6667, 0.3333, 0.2314], ["Ga", 0.8333, 0.6667, 0.2314], ["Ga", 0.8333, 0.1667, 0.2314], ["N", 0.1667, 0.6667, 0.2457], ["N", 0.3333, 1.0, 0.2457], ["N", 0.1667, 0.1667, 0.2457], ["N", 0.3333, 0.5, 0.2457], ["N", 0.5, 0.8333, 0.2457], ["N", 0.5, 0.3333, 0.2457], ["N", 0.6667, 0.6667, 0.2457], ["N", 0.8333, 1.0, 0.2457], ["N", 0.6667, 0.1667, 0.2457], ["N", 0.8333, 0.5, 0.2457], ["N", 0.0, 0.8333, 0.2457], ["N", 1.0, 0.3333, 0.2457], ["H", 0.3333, 1.0, 0.2684], ["H", 0.1667, 0.1667, 0.2684], ["H", 0.3333, 0.5, 0.2684], ["H", 0.5, 0.8333, 0.2684], ["H", 0.6667, 0.6667, 0.2684], ["H", 0.6667, 0.1667, 0.2684], ["H", 0.8333, 0.5, 0.2684], ["H", 0.0, 0.8333, 0.2684], ["H", 1.0, 0.3333, 0.2684], ["Hf", 0.3139, 0.8537, 0.7307], ["Si", 0.1656, 0.6415, 0.6758], ["O", 0.8386, 0.0024, 0.9121], ["O", 0.9547, 0.9838, 0.7704], ["Hf", 0.6516, 0.5079, 0.9358], ["O", 0.6696, 0.6887, 0.7096], ["Si", 0.8972, 0.7622, 0.8257], ["Hf", 0.8441, 0.3497, 0.936], ["Hf", 0.4793, 0.7589, 0.789], ["O", 0.1837, 0.6498, 0.7115], ["O", 0.9979, 0.9794, 0.961], ["O", 0.4014, 0.2353, 0.8292], ["O", 0.8023, 0.1725, 0.669], ["O", 0.2341, 0.4127, 0.7726], ["O", 0.4551, 0.3931, 0.9123], ["N", 0.1742, 0.7294, 0.892], ["Hf", 0.8471, 0.3464, 0.6957], ["O", 0.7922, 0.4406, 0.7879], ["O", 0.5294, 0.711, 0.7489], ["O", 0.3419, 0.1463, 0.9595], ["O", 0.4951, 0.9947, 0.9594], ["O", 0.5059, 0.0496, 0.6684], ["O", 0.714, 0.1943, 0.7238], ["O", 0.8187, 0.6836, 0.6648], ["O", 0.6573, 0.8562, 0.6661], ["O", 0.8277, 0.5084, 0.7177], ["Hf", 0.3665, 0.3714, 0.7466], ["O", 0.7517, 0.6581, 0.7636], ["Hf", 0.1712, 0.7578, 0.7963], ["O", 0.6352, 0.0265, 0.8487], ["O", 0.7963, 0.3729, 0.8446], ["O", 0.0036, 0.3717, 0.7209], ["O", 0.8031, 0.4726, 0.9084], ["Hf", 0.9155, 0.0739, 0.8081], ["Hf", 0.6742, 0.5144, 0.6919], ["O", 0.1024, 0.6229, 0.8307], ["Hf", 0.7397, 0.1981, 0.8723], ["O", 0.7688, 0.962, 0.717], ["Hf", 0.4464, 0.1779, 0.6912], ["O", 0.4687, 0.4026, 0.7865], ["O", 0.8052, 0.6729, 0.9595], ["Hf", 0.2386, 0.6239, 0.8643], ["N", 0.4027, 0.8743, 0.8128], ["Hf", 0.8423, 0.8643, 0.6862], ["O", 0.2825, 0.3315, 0.8607], ["O", 0.1375, 0.4267, 0.8381], ["O", 0.1948, 0.2996, 0.9615], ["Hf", 0.62, 0.3976, 0.8122], ["O", 0.6961, 0.8823, 0.956], ["O", 0.5768, 0.2249, 0.8901], ["Hf", 0.1669, 0.0922, 0.9353], ["Hf", 0.1127, 0.9792, 0.7482], ["Hf", 0.293, 0.3782, 0.8165], ["N", 0.7226, 0.6641, 0.9031], ["Hf", 0.3702, 0.0528, 0.8136], ["O", 0.3311, 0.1926, 0.6628], ["Hf", 0.3151, 0.4461, 0.9332], ["O", 0.9884, 0.0077, 0.6626], ["O", 0.321, 0.491, 0.7185], ["N", 0.651, 0.3198, 0.9547], ["N", 0.6651, 0.3487, 0.6695], ["O", 0.9156, 0.2986, 0.8987], ["Hf", 0.9535, 0.407, 0.8157], ["O", 0.0135, 0.5046, 0.6653], ["Hf", 0.4982, 0.1346, 0.9332], ["Hf", 0.4191, 0.2691, 0.8762], ["O", 0.3897, 0.9968, 0.86], ["Hf", 0.7802, 0.5703, 0.8732], ["O", 0.2712, 0.9742, 0.7748], ["O", 0.9578, 0.7455, 0.8584], ["O", 0.4464, 0.8225, 0.7008], ["O", 0.5006, 0.5201, 0.9603], ["O", 0.4358, 0.7745, 0.8664], ["Hf", 0.1595, 0.502, 0.7452], ["O", 0.3151, 0.6191, 0.9565], ["N", 0.2123, 0.4967, 0.9], ["O", 0.0437, 0.5366, 0.7768], ["O", 0.041, 0.917, 0.9078], ["O", 0.3069, 0.0828, 0.9034], ["N", 0.6912, 0.9415, 0.784], ["O", 0.8768, 0.2339, 0.7882], ["O", 0.2925, 0.0085, 0.7139], ["Si", 0.7462, 0.0286, 0.9365], ["O", 0.2929, 0.6179, 0.663], ["Hf", 0.0882, 0.3034, 0.8773], ["O", 0.9776, 0.7456, 0.7968], ["Hf", 0.8504, 0.8372, 0.9282], ["O", 0.8801, 0.8967, 0.8275], ["O", 0.5127, 0.5344, 0.667], ["Hf", 0.6339, 0.0096, 0.6978], ["O", 0.1607, 0.2284, 0.9089], ["O", 0.6631, 0.0891, 0.9159], ["O", 0.1805, 0.8136, 0.9579], ["O", 0.5054, 0.3591, 0.717], ["O", 0.2978, 0.7157, 0.7654], ["Hf", 0.1729, 0.6583, 0.9353], ["Hf", 0.6764, 0.1152, 0.7702], ["O", 0.5155, 0.9849, 0.7424], ["Si", 0.4707, 0.9136, 0.8487], ["O", 0.4058, 0.5962, 0.8157], ["Hf", 0.4774, 0.6583, 0.6988], ["O", 0.2238, 0.1826, 0.7404], ["O", 0.8309, 0.1659, 0.9589], ["O", 0.75, 0.6128, 0.8263], ["O", 0.0981, 0.7709, 0.7488], ["O", 0.1197, 0.1927, 0.8098], ["O", 0.9113, 0.1991, 0.8465], ["N", 0.0043, 0.5008, 0.9564], ["O", 0.5738, 0.1862, 0.7961], ["Hf", 0.167, 0.8913, 0.8761], ["O", 0.9446, 0.8621, 0.722], ["Hf", 0.7539, 0.8335, 0.7522], ["Hf", 0.8908, 0.603, 0.759], ["O", 0.5895, 0.4278, 0.8569], ["O", 0.1762, 0.9139, 0.8298], ["O", 0.1747, 0.7836, 0.6639]]}, "structure_after_r2scan": {"lattice_angstrom": [[9.567, 5.524, 0.0], [-9.567, 5.524, 0.0], [0.0, 0.0, 44.89]], "sites_fractional": [["Ga", 0.9995, 0.5023, 0.6234], ["Ga", 0.1679, 0.8314, 0.6251], ["Ga", 0.0005, 0.0033, 0.6232], ["Ga", 0.1674, 0.3351, 0.6182], ["Ga", 0.3327, 0.6658, 0.6231], ["Ga", 0.3342, 0.1723, 0.6237], ["Ga", 0.5038, 0.5039, 0.627], ["Ga", 0.6642, 0.8374, 0.6252], ["Ga", 0.4988, 0.0083, 0.6275], ["Ga", 0.6665, 0.3351, 0.6283], ["Ga", 0.8344, 0.6708, 0.6244], ["Ga", 0.8277, 0.1647, 0.6277], ["N", 0.1663, 0.6647, 0.609], ["N", 0.3319, 0.002, 0.6115], ["N", 0.1671, 0.1693, 0.6093], ["N", 0.3367, 0.5003, 0.6102], ["N", 0.4968, 0.8385, 0.6119], ["N", 0.5035, 0.3392, 0.6109], ["N", 0.6664, 0.6716, 0.6106], ["N", 0.8311, 0.0036, 0.6106], ["N", 0.6661, 0.1695, 0.6114], ["N", 0.8331, 0.5019, 0.6112], ["N", 0.0037, 0.8356, 0.6106], ["N", 0.9971, 0.3317, 0.6117], ["Ga", 0.1664, 0.6667, 0.5664], ["Ga", 0.3337, 0.9998, 0.5677], ["Ga", 0.167, 0.1656, 0.5659], ["Ga", 0.336, 0.5013, 0.5664], ["Ga", 0.5004, 0.8355, 0.5678], ["Ga", 0.5018, 0.3351, 0.5678], ["Ga", 0.6665, 0.6674, 0.5675], ["Ga", 0.8323, 0.0007, 0.5675], ["Ga", 0.6662, 0.1673, 0.5682], ["Ga", 0.832, 0.4997, 0.5676], ["Ga", 0.0006, 0.8329, 0.5673], ["Ga", 0.9973, 0.3323, 0.5669], ["N", 0.0, 0.5, 0.5529], ["N", 0.1667, 0.8333, 0.5529], ["N", 0.0, 0.0, 0.5529], ["N", 0.1667, 0.3333, 0.5529], ["N", 0.3333, 0.6667, 0.5529], ["N", 0.3333, 0.1667, 0.5529], ["N", 0.5, 0.5, 0.5529], ["N", 0.6667, 0.8333, 0.5529], ["N", 0.5, 0.0, 0.5529], ["N", 0.6667, 0.3333, 0.5529], ["N", 0.8333, 0.6667, 0.5529], ["N", 0.8333, 0.1667, 0.5529], ["Ga", 0.0, 0.5, 0.5093], ["Ga", 0.1667, 0.8333, 0.5093], ["Ga", 0.0, 0.0, 0.5093], ["Ga", 0.1667, 0.3333, 0.5093], ["Ga", 0.3333, 0.6667, 0.5093], ["Ga", 0.3333, 0.1667, 0.5093], ["Ga", 0.5, 0.5, 0.5093], ["Ga", 0.6667, 0.8333, 0.5093], ["Ga", 0.5, 0.0, 0.5093], ["Ga", 0.6667, 0.3333, 0.5093], ["Ga", 0.8333, 0.6667, 0.5093], ["Ga", 0.8333, 0.1667, 0.5093], ["N", 0.1667, 0.6667, 0.4951], ["N", 0.3333, 1.0, 0.4951], ["N", 0.1667, 0.1667, 0.4951], ["N", 0.3333, 0.5, 0.4951], ["N", 0.5, 0.8333, 0.4951], ["N", 0.5, 0.3333, 0.4951], ["N", 0.6667, 0.6667, 0.4951], ["N", 0.8333, 1.0, 0.4951], ["N", 0.6667, 0.1667, 0.4951], ["N", 0.8333, 0.5, 0.4951], ["N", 0.0, 0.8333, 0.4951], ["N", 1.0, 0.3333, 0.4951], ["Ga", 0.1667, 0.6667, 0.4515], ["Ga", 0.3333, 1.0, 0.4515], ["Ga", 0.1667, 0.1667, 0.4515], ["Ga", 0.3333, 0.5, 0.4515], ["Ga", 0.5, 0.8333, 0.4515], ["Ga", 0.5, 0.3333, 0.4515], ["Ga", 0.6667, 0.6667, 0.4515], ["Ga", 0.8333, 1.0, 0.4515], ["Ga", 0.6667, 0.1667, 0.4515], ["Ga", 0.8333, 0.5, 0.4515], ["Ga", 0.0, 0.8333, 0.4515], ["Ga", 1.0, 0.3333, 0.4515], ["N", 0.0, 0.5, 0.4372], ["N", 0.1667, 0.8333, 0.4372], ["N", 0.0, 0.0, 0.4372], ["N", 0.1667, 0.3333, 0.4372], ["N", 0.3333, 0.6667, 0.4372], ["N", 0.3333, 0.1667, 0.4372], ["N", 0.5, 0.5, 0.4372], ["N", 0.6667, 0.8333, 0.4372], ["N", 0.5, 0.0, 0.4372], ["N", 0.6667, 0.3333, 0.4372], ["N", 0.8333, 0.6667, 0.4372], ["N", 0.8333, 0.1667, 0.4372], ["Ga", 0.0, 0.5, 0.3936], ["Ga", 0.1667, 0.8333, 0.3936], ["Ga", 0.0, 0.0, 0.3936], ["Ga", 0.1667, 0.3333, 0.3936], ["Ga", 0.3333, 0.6667, 0.3936], ["Ga", 0.3333, 0.1667, 0.3936], ["Ga", 0.5, 0.5, 0.3936], ["Ga", 0.6667, 0.8333, 0.3936], ["Ga", 0.5, 0.0, 0.3936], ["Ga", 0.6667, 0.3333, 0.3936], ["Ga", 0.8333, 0.6667, 0.3936], ["Ga", 0.8333, 0.1667, 0.3936], ["N", 0.1667, 0.6667, 0.3793], ["N", 0.3333, 1.0, 0.3793], ["N", 0.1667, 0.1667, 0.3793], ["N", 0.3333, 0.5, 0.3793], ["N", 0.5, 0.8333, 0.3793], ["N", 0.5, 0.3333, 0.3793], ["N", 0.6667, 0.6667, 0.3793], ["N", 0.8333, 1.0, 0.3793], ["N", 0.6667, 0.1667, 0.3793], ["N", 0.8333, 0.5, 0.3793], ["N", 0.0, 0.8333, 0.3793], ["N", 1.0, 0.3333, 0.3793], ["H", 0.3333, 1.0, 0.3566], ["H", 0.1667, 0.1667, 0.3566], ["H", 0.3333, 0.5, 0.3566], ["H", 0.5, 0.8333, 0.3566], ["H", 0.6667, 0.6667, 0.3566], ["H", 0.6667, 0.1667, 0.3566], ["H", 0.8333, 0.5, 0.3566], ["H", 0.0, 0.8333, 0.3566], ["H", 1.0, 0.3333, 0.3566], ["Ga", 0.0017, 0.5005, 0.9987], ["Ga", 0.1699, 0.8304, 0.999], ["Ga", 0.0002, 0.9957, 0.0023], ["Ga", 0.1688, 0.3272, 0.0014], ["Ga", 0.3321, 0.6595, 0.9989], ["Ga", 0.3357, 0.1642, 0.0012], ["Ga", 0.5002, 0.503, 0.0017], ["Ga", 0.6681, 0.8375, 0.9984], ["Ga", 0.4976, 0.9968, 0.0001], ["Ga", 0.6635, 0.3294, 0.9981], ["Ga", 0.833, 0.6672, 0.0006], ["Ga", 0.8344, 0.1662, 0.0013], ["N", 0.1688, 0.6636, 0.0142], ["N", 0.3329, 0.9969, 0.015], ["N", 0.1677, 0.161, 0.0155], ["N", 0.332, 0.497, 0.0152], ["N", 0.4986, 0.8287, 0.0129], ["N", 0.5008, 0.3343, 0.0141], ["N", 0.6677, 0.672, 0.0144], ["N", 0.834, 0.9996, 0.0146], ["N", 0.6666, 0.1654, 0.0143], ["N", 0.8314, 0.4977, 0.0134], ["N", 0.0023, 0.829, 0.0144], ["N", 0.0024, 0.3323, 0.0138], ["Ga", 0.1671, 0.6663, 0.0573], ["Ga", 0.3329, 0.9991, 0.0579], ["Ga", 0.1672, 0.1661, 0.0584], ["Ga", 0.3331, 0.5002, 0.0581], ["Ga", 0.4997, 0.8323, 0.057], ["Ga", 0.5006, 0.3334, 0.0576], ["Ga", 0.6671, 0.6682, 0.0577], ["Ga", 0.8329, 0.9997, 0.058], ["Ga", 0.6663, 0.1669, 0.0576], ["Ga", 0.8329, 0.4994, 0.0571], ["Ga", 0.0008, 0.8322, 0.0578], ["Ga", 0.0005, 0.3338, 0.0575], ["N", 0.0, 0.5, 0.0721], ["N", 0.1667, 0.8333, 0.0721], ["N", 0.0, 0.0, 0.0721], ["N", 0.1667, 0.3333, 0.0721], ["N", 0.3333, 0.6667, 0.0721], ["N", 0.3333, 0.1667, 0.0721], ["N", 0.5, 0.5, 0.0721], ["N", 0.6667, 0.8333, 0.0721], ["N", 0.5, 0.0, 0.0721], ["N", 0.6667, 0.3333, 0.0721], ["N", 0.8333, 0.6667, 0.0721], ["N", 0.8333, 0.1667, 0.0721], ["Ga", 0.0, 0.5, 0.1157], ["Ga", 0.1667, 0.8333, 0.1157], ["Ga", 0.0, 0.0, 0.1157], ["Ga", 0.1667, 0.3333, 0.1157], ["Ga", 0.3333, 0.6667, 0.1157], ["Ga", 0.3333, 0.1667, 0.1157], ["Ga", 0.5, 0.5, 0.1157], ["Ga", 0.6667, 0.8333, 0.1157], ["Ga", 0.5, 0.0, 0.1157], ["Ga", 0.6667, 0.3333, 0.1157], ["Ga", 0.8333, 0.6667, 0.1157], ["Ga", 0.8333, 0.1667, 0.1157], ["N", 0.1667, 0.6667, 0.13], ["N", 0.3333, 1.0, 0.13], ["N", 0.1667, 0.1667, 0.13], ["N", 0.3333, 0.5, 0.13], ["N", 0.5, 0.8333, 0.13], ["N", 0.5, 0.3333, 0.13], ["N", 0.6667, 0.6667, 0.13], ["N", 0.8333, 1.0, 0.13], ["N", 0.6667, 0.1667, 0.13], ["N", 0.8333, 0.5, 0.13], ["N", 0.0, 0.8333, 0.13], ["N", 1.0, 0.3333, 0.13], ["Ga", 0.1667, 0.6667, 0.1736], ["Ga", 0.3333, 1.0, 0.1736], ["Ga", 0.1667, 0.1667, 0.1736], ["Ga", 0.3333, 0.5, 0.1736], ["Ga", 0.5, 0.8333, 0.1736], ["Ga", 0.5, 0.3333, 0.1736], ["Ga", 0.6667, 0.6667, 0.1736], ["Ga", 0.8333, 1.0, 0.1736], ["Ga", 0.6667, 0.1667, 0.1736], ["Ga", 0.8333, 0.5, 0.1736], ["Ga", 0.0, 0.8333, 0.1736], ["Ga", 1.0, 0.3333, 0.1736], ["N", 0.0, 0.5, 0.1878], ["N", 0.1667, 0.8333, 0.1878], ["N", 0.0, 0.0, 0.1878], ["N", 0.1667, 0.3333, 0.1878], ["N", 0.3333, 0.6667, 0.1878], ["N", 0.3333, 0.1667, 0.1878], ["N", 0.5, 0.5, 0.1878], ["N", 0.6667, 0.8333, 0.1878], ["N", 0.5, 0.0, 0.1878], ["N", 0.6667, 0.3333, 0.1878], ["N", 0.8333, 0.6667, 0.1878], ["N", 0.8333, 0.1667, 0.1878], ["Ga", 0.0, 0.5, 0.2314], ["Ga", 0.1667, 0.8333, 0.2314], ["Ga", 0.0, 0.0, 0.2314], ["Ga", 0.1667, 0.3333, 0.2314], ["Ga", 0.3333, 0.6667, 0.2314], ["Ga", 0.3333, 0.1667, 0.2314], ["Ga", 0.5, 0.5, 0.2314], ["Ga", 0.6667, 0.8333, 0.2314], ["Ga", 0.5, 0.0, 0.2314], ["Ga", 0.6667, 0.3333, 0.2314], ["Ga", 0.8333, 0.6667, 0.2314], ["Ga", 0.8333, 0.1667, 0.2314], ["N", 0.1667, 0.6667, 0.2457], ["N", 0.3333, 1.0, 0.2457], ["N", 0.1667, 0.1667, 0.2457], ["N", 0.3333, 0.5, 0.2457], ["N", 0.5, 0.8333, 0.2457], ["N", 0.5, 0.3333, 0.2457], ["N", 0.6667, 0.6667, 0.2457], ["N", 0.8333, 1.0, 0.2457], ["N", 0.6667, 0.1667, 0.2457], ["N", 0.8333, 0.5, 0.2457], ["N", 0.0, 0.8333, 0.2457], ["N", 1.0, 0.3333, 0.2457], ["H", 0.3333, 1.0, 0.2684], ["H", 0.1667, 0.1667, 0.2684], ["H", 0.3333, 0.5, 0.2684], ["H", 0.5, 0.8333, 0.2684], ["H", 0.6667, 0.6667, 0.2684], ["H", 0.6667, 0.1667, 0.2684], ["H", 0.8333, 0.5, 0.2684], ["H", 0.0, 0.8333, 0.2684], ["H", 1.0, 0.3333, 0.2684], ["Hf", 0.3227, 0.8587, 0.7314], ["Si", 0.1738, 0.6471, 0.6761], ["O", 0.8412, 0.0077, 0.9128], ["O", 0.9643, 0.9901, 0.7705], ["Hf", 0.6525, 0.5122, 0.9356], ["O", 0.6797, 0.6915, 0.7101], ["Si", 0.904, 0.7696, 0.8255], ["Hf", 0.8438, 0.3541, 0.935], ["Hf", 0.4891, 0.764, 0.7893], ["O", 0.1912, 0.6552, 0.7118], ["O", 0.0023, 0.9847, 0.9614], ["O", 0.417, 0.2356, 0.8308], ["O", 0.8104, 0.177, 0.6689], ["O", 0.2435, 0.4185, 0.7731], ["O", 0.4558, 0.3968, 0.913], ["N", 0.1753, 0.7342, 0.8924], ["Hf", 0.8585, 0.3512, 0.696], ["O", 0.8015, 0.4471, 0.7885], ["O", 0.5392, 0.7147, 0.7492], ["O", 0.3414, 0.1458, 0.9598], ["O", 0.4998, 0.0005, 0.9598], ["O", 0.5104, 0.0506, 0.6688], ["O", 0.7296, 0.2003, 0.724], ["O", 0.826, 0.6846, 0.6651], ["O", 0.6627, 0.8566, 0.6664], ["O", 0.8346, 0.5096, 0.7181], ["Hf", 0.3778, 0.3775, 0.7476], ["O", 0.7638, 0.6655, 0.7637], ["Hf", 0.177, 0.7599, 0.7971], ["O", 0.6406, 0.0235, 0.8499], ["O", 0.7915, 0.3733, 0.8439], ["O", 0.015, 0.3783, 0.7212], ["O", 0.8068, 0.4809, 0.9084], ["Hf", 0.9229, 0.0807, 0.8073], ["Hf", 0.6811, 0.5155, 0.6927], ["O", 0.0986, 0.6241, 0.8317], ["Hf", 0.7406, 0.2004, 0.8719], ["O", 0.7762, 0.9644, 0.7167], ["Hf", 0.4509, 0.1792, 0.6918], ["O", 0.4754, 0.4036, 0.7877], ["O", 0.8053, 0.6767, 0.9599], ["Hf", 0.2413, 0.6302, 0.8646], ["N", 0.405, 0.868, 0.815], ["Hf", 0.8505, 0.8658, 0.6863], ["O", 0.2853, 0.3327, 0.8608], ["O", 0.1468, 0.4355, 0.8381], ["O", 0.2005, 0.3034, 0.9619], ["Hf", 0.6297, 0.4007, 0.8138], ["O", 0.6973, 0.8863, 0.9567], ["O", 0.5831, 0.2329, 0.8907], ["Hf", 0.169, 0.0996, 0.935], ["Hf", 0.1225, 0.9826, 0.7489], ["Hf", 0.3, 0.3859, 0.8169], ["N", 0.7232, 0.6698, 0.9037], ["Hf", 0.3821, 0.0532, 0.8144], ["O", 0.336, 0.195, 0.6635], ["Hf", 0.3169, 0.4506, 0.9331], ["O", 0.9946, 0.0116, 0.6628], ["O", 0.3318, 0.4971, 0.7193], ["N", 0.6516, 0.3226, 0.9549], ["N", 0.6701, 0.3493, 0.6701], ["O", 0.915, 0.3005, 0.8982], ["Hf", 0.9561, 0.4101, 0.8159], ["O", 0.0219, 0.5094, 0.6656], ["Hf", 0.4985, 0.1368, 0.9329], ["Hf", 0.4253, 0.2765, 0.8762], ["O", 0.3969, 0.9957, 0.8618], ["Hf", 0.785, 0.5812, 0.8735], ["O", 0.2816, 0.9754, 0.7756], ["O", 0.9627, 0.7568, 0.8588], ["O", 0.456, 0.8261, 0.7021], ["O", 0.5028, 0.524, 0.9608], ["O", 0.4398, 0.7745, 0.8697], ["Hf", 0.1704, 0.5085, 0.7455], ["O", 0.3135, 0.6193, 0.9572], ["N", 0.2103, 0.5013, 0.9003], ["O", 0.0538, 0.5418, 0.7773], ["O", 0.045, 0.9224, 0.9085], ["O", 0.3097, 0.0903, 0.9034], ["N", 0.6996, 0.949, 0.7838], ["O", 0.886, 0.2408, 0.7874], ["O", 0.2969, 0.0117, 0.7146], ["Si", 0.7453, 0.0315, 0.9367], ["O", 0.3014, 0.6243, 0.6634], ["Hf", 0.0914, 0.3099, 0.8769], ["O", 0.9866, 0.7534, 0.797], ["Hf", 0.8537, 0.8425, 0.9284], ["O", 0.8846, 0.9031, 0.8271], ["O", 0.5192, 0.5356, 0.6676], ["Hf", 0.6428, 0.0146, 0.6982], ["O", 0.1601, 0.2367, 0.9094], ["O", 0.6622, 0.0905, 0.9159], ["O", 0.1824, 0.8118, 0.9588], ["O", 0.5134, 0.3601, 0.7177], ["O", 0.3081, 0.7223, 0.7658], ["Hf", 0.1727, 0.6587, 0.9353], ["Hf", 0.688, 0.1228, 0.7696], ["O", 0.5243, 0.9979, 0.7414], ["Si", 0.4761, 0.9108, 0.8506], ["O", 0.4181, 0.6032, 0.8161], ["Hf", 0.4876, 0.6636, 0.6994], ["O", 0.2375, 0.1876, 0.7429], ["O", 0.8297, 0.1696, 0.9591], ["O", 0.7583, 0.6184, 0.8264], ["O", 0.106, 0.7742, 0.7494], ["O", 0.1263, 0.1997, 0.8109], ["O", 0.9151, 0.2119, 0.8453], ["N", 0.003, 0.5001, 0.9567], ["O", 0.5846, 0.1865, 0.7968], ["Hf", 0.1721, 0.898, 0.8763], ["O", 0.956, 0.87, 0.7218], ["Hf", 0.764, 0.8393, 0.752], ["Hf", 0.9002, 0.6073, 0.7592], ["O", 0.5933, 0.4405, 0.8578], ["O", 0.1857, 0.9204, 0.8304], ["O", 0.1819, 0.7885, 0.6641]]}, "definitions": "The barrier for holes is the channel's valence edge less the insulator's, and that for electrons is the insulator's conduction edge less the channel's. By our own rule, the glass's valence edge passes over one filled level for every 20 anions, which in oxides usually puts it 0.2 to 0.7 eV under the highest, and with nitrogen can put it further. Its conduction edge passes over up to as many empty levels that are spread over fewer than ten atoms.", "run_times": ["r²SCAN and HSE06 on the channel's crystal (4 atoms): 11 s on 16 vCPUs (Intel Xeon).", "melt, quench and vibrations of the glass with PET-MAD, 6 runs (102 atoms): 1,376 to 2,090 s each on 4 vCPUs (AMD EPYC).", "r²SCAN relaxation of the glass in the DFT code, 6 runs (102 atoms): 232 to 1,057 s each on 16 vCPUs (Intel Xeon).", "levels of the glass in the DFT code, once with HSE06 and twice with dielectric-dependent PBE0, 6 runs (102 atoms): 679 to 947 s each on 16 vCPUs (Intel Xeon).", "melt and quench of the insulator on the channel with PET-MAD, 10 runs (284 atoms): 782 to 2,667 s each on 16 vCPUs (AMD EPYC, Intel Xeon).", "r²SCAN relaxation of the stack in the DFT code, 10 runs (374 atoms): 452 to 1,276 s each on 16 vCPUs (Intel Xeon)."]}